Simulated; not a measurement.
{"formula": "LiNbRhIn", "space_group": "F-43m", "property": "elastic stiffness", "method": {"name": "r²SCAN, from the stresses under strains of about 1% with the atoms relaxed, at 0 K", "program": "dft", "known_error": "In our tests of r²SCAN on semiconductors and insulators without moments, the bulk modulus was typically 6% from the measured one (167 crystals), and the shear modulus 4%, mostly too high (57)."}, "notes": ["The constants are the independent ones, in Voigt's notation.", "The first three moduli are a polycrystal's, as Hill's means of Reuss's and Voigt's bounds, and they give the sound speeds and the Debye temperature. The hydrostatic bulk modulus is a single crystal's, in the limit of zero pressure. The minimum conductivity is Cahill's estimate of what vibrations alone would carry in the same solid fully disordered, at high temperature, and isn't the crystal's.", "An elastically stable crystal can still have unstable vibrations.", "The remaining notes are on the crystal's structure and ground state.", "In an intermetallic compound, boride, carbide or silicide of a transition metal, the gap in r²SCAN can be too wide as well as too narrow."], "values": {"bulk_modulus_GPa": 149, "shear_modulus_GPa": 70.0, "young_modulus_GPa": 182, "poisson_ratio": 0.3, "elastically_stable": true, "elastic_constants_GPa": {"C11": 212, "C12": 118, "C44": 91.3}, "density_g_per_cm3": 8.39, "hydrostatic_bulk_modulus_GPa": 149, "bulk_modulus_bounds_GPa": [149, 149], "shear_modulus_bounds_GPa": [66.4, 73.6], "universal_anisotropy_index": 0.54, "bulk_over_shear_modulus": 2.13, "young_moduli_along_x_y_z_GPa": [128, 128, 128], "linear_compressibilities_along_x_y_z_per_TPa": [2.23, 2.23, 2.23], "longitudinal_sound_speed_km_per_s": 5.38, "transverse_sound_speed_km_per_s": 2.89, "mean_sound_speed_km_per_s": 3.23, "debye_temperature_K": 383, "minimum_lattice_thermal_conductivity_W_per_m_K": 0.99}, "structure": {"cell": {"a": 6.312}, "sites": [["Li", "4a", 0, 0, 0], ["Nb", "4c", 0.25, 0.25, 0.25], ["Rh", "4b", 0.5, 0.5, 0.5], ["In", "4d", 0.75, 0.75, 0.75]], "relaxed_in": "r²SCAN", "starting_structure": "a calculated one from the Open Quantum Materials Database"}, "ground_state": {"method": "r²SCAN", "program": "dft", "energy_above_hull_meV_per_atom": 0, "magnetic_order": "none"}, "run_times": {"this_property": ["r²SCAN relaxation in a fixed cell for the elastic constants, 2 runs (4 atoms, 9×9×9 k-mesh, 4 steps): 26 to 28 s each on 4 vCPUs (Intel Xeon)."]}}